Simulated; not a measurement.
{"material": "amorphous SiO₂/largely crystalline HfO₂ with an oxide layer of 75% Li and 25% Eu", "family": "dipole layers between amorphous silica and largely crystalline hafnia", "design": {"dopant": "Li", "codopant": "Eu", "share": 25}, "added_cations_1e14_per_cm2": {"Eu": 1.81, "Li": 5.44}, "method": "Learned potentials made this structure. NEP89 quenched the two films, and PET-MAD relaxed them, and then, with every mass set to 25 u, melted the middle of the stack at 5000 K, held it at 3200 K for 4.5 ps, cooled it to 1400 K in 9 ps and then to 100 K, and relaxed it. r²SCAN in VASP at 420 eV (PAW, Γ point, dipole correction) then relaxed it for up to 12 steps, towards 0.12 eV/Å. Atoms tagged 0 stayed where the potentials put them, and those tagged 2 moved as one body. A threshold shift is the vacuum step of a blank, which is the same stack with a layer of HfO₂, less this stack's. The learned potential is poor for open 4f shells, so it melted Y in place of Eu, and only the DFT relaxation tells the two apart. There Eu is trivalent, with its 4f electrons held in the core, so their levels are left out of the gap. Our DFT code has no PAW file of Eu, Gd or Yb with 4f in the core, so VASP calculated these cells. The undoped ones are our DFT code's.", "check_against_measurements": "This method missed its check: for six elements, differences between mean shifts were 0.32 V off, where 0.25 was allowed and predicting no change gives 0.44. That supports a large change's direction, and not its size. The other quantities are unchecked. No measured shift was compared for Eu. No measured shift was compared for Li.", "limits": "There is no silicon channel, gate metal or fixed charge, and the layer was put at the interface by hand. The potentials have no explicit long-range electrostatics. PET-MAD's energies favour large dipoles more than r²SCAN's do, so it probably exaggerates differences between layers. The slab's free faces can set its gap. The melt's height is fixed by an assumed volume for each oxide, which the added thickness mostly repeats.", "note": "This is one small glass. Its step scatters from glass to glass by 0.6 to 1.2 V, depending on the layer, so only the mean of many is a prediction. A state's shares are of its weight inside VASP's PAW spheres, and another division would give other shares.", "zero_of_the_shifts": "The blank only adds HfO₂ to HfO₂, which should shift nothing, yet its vacuum step lies 0.26 ± 0.05 V from that of the stack with no layer, for an unknown cause. So the zero of these shifts is unsure by about that much, and those from the blank were mostly more negative than the measured ones.", "threshold_shift_of_all_cells_V": {"mean": -0.708, "standard_error": 0.075, "cells": 128, "mean_from_the_stack_with_no_layer": -0.443}, "r2SCAN": {"vacuum_step_hafnia_less_silica_eV": -0.546, "slab_gap_eV": 4.216, "highest_filled_state_shares": {"O": 0.92, "Si": 0.0, "Hf": 0.07, "Li": 0.0, "Eu": 0.01}, "lowest_empty_state_shares": {"O": 0.13, "Si": 0.0, "Hf": 0.87, "Li": 0.0, "Eu": 0.0}, "threshold_shift_V": -1.359, "largest_force_left_eV_per_angstrom": 0.13, "dopants": {"Eu": {"effective_coordination_number": 5.15, "oxygen_bond_angstrom": 2.29, "share_of_its_oxygens_on_Si": 0.33, "share_of_its_oxygens_on_Hf": 0.83}, "Li": {"effective_coordination_number": 3.17, "oxygen_bond_angstrom": 1.951, "share_of_its_oxygens_on_Si": 0.28, "share_of_its_oxygens_on_Hf": 0.89}}, "Si_O_Si_bridges": 41, "oxygens_on_one_Si": 13, "O_O_bonds": 0}, "structure_from_the_learned_potentials": {"cell_angstrom": [10.5, 10.5, 28.0], "elements": "O O O O O Si O Si O O O O Si O Si O Si O Si O O O O Si O Si Si Si O Si O O O Si O Si Si O Si Si O O Si O O Si O Si O O O O O O O Si Si O O O O Si O O O O O O Si O O Si O Hf O O O O Hf Hf O O Hf O O Hf O O Hf O Hf O O O O O Hf O Hf O O O O O O O Hf O O O Hf Hf Hf O O Hf O Hf Hf O O O Hf Hf Hf O O O O O O Hf Hf Hf O O Hf O O O O O O Hf O Li Li O Eu Li Li O Li O O Eu Li O", "tags": "00010111010101100110000000010110111000000010110111001100010111111011110112222121121122112121222212112222122121122112121222111122211211121111121211111111111111", "positions_angstrom": [[1.98, 3.914, 8.061], [7.871, 2.614, 8.179], [5.545, 5.747, 6.683], [5.43, 8.248, 10.493], [4.013, 0.08, 6.103], [1.162, 1.889, 12.313], [3.434, 4.548, 10.651], [9.956, 4.353, 11.38], [9.98, 6.447, 5.301], [6.421, 0.775, 11.663], [4.756, 4.007, 8.451], [8.214, 4.157, 15.258], [0.583, 4.335, 8.791], [7.632, 9.47, 9.904], [1.834, 8.84, 10.206], [0.914, 9.46, 9.04], [7.845, 2.907, 6.564], [0.278, 3.263, 12.248], [3.082, 1.111, 9.894], [8.814, 4.104, 6.043], [8.344, 1.584, 5.728], [6.611, 7.559, 8.36], [1.002, 4.284, 5.647], [5.262, 9.753, 6.719], [1.362, 9.98, 6.527], [8.335, 0.04, 6.251], [10.143, 5.045, 6.142], [7.78, 0.116, 11.064], [5.351, 8.254, 6.095], [5.634, 7.002, 13.534], [0.265, 0.606, 12.08], [2.798, 0.661, 8.354], [9.363, 5.438, 12.362], [6.95, 8.014, 9.907], [4.42, 1.983, 9.918], [9.176, 7.733, 5.94], [5.084, 4.227, 6.881], [10.095, 8.07, 7.236], [2.203, 3.553, 6.473], [0.196, 9.522, 7.592], [6.27, 3.27, 6.313], [4.989, 9.603, 8.306], [6.994, 3.105, 15.352], [9.394, 0.018, 7.506], [8.681, 1.195, 10.263], [4.577, 3.599, 9.962], [2.123, 1.965, 6.168], [4.399, 4.804, 11.984], [7.163, 6.463, 13.366], [7.829, 7.082, 10.898], [6.756, 10.362, 6.59], [8.835, 9.25, 5.322], [1.183, 8.557, 11.575], [3.303, 10.022, 10.459], [10.26, 2.956, 8.963], [2.582, 0.539, 6.755], [6.294, 7.138, 6.813], [2.989, 7.92, 9.452], [7.734, 7.048, 6.132], [5.58, 8.619, 13.447], [8.605, 3.709, 10.665], [8.441, 6.769, 12.427], [7.398, 2.127, 16.677], [3.937, 3.921, 13.188], [2.104, 1.837, 10.926], [10.331, 5.324, 7.744], [5.677, 3.99, 11.134], [0.483, 4.994, 10.263], [8.799, 2.578, 9.499], [4.757, 6.332, 12.301], [3.7, 4.014, 6.065], [4.301, 8.894, 9.586], [5.519, 3.75, 15.674], [1.762, 7.174, 21.171], [5.259, 0.491, 22.699], [0.011, 0.805, 20.872], [5.258, 3.298, 22.637], [0.419, 4.564, 16.516], [8.762, 1.924, 21.166], [8.83, 0.485, 16.573], [4.725, 0.353, 14.501], [1.759, 0.492, 22.694], [3.439, 1.41, 18.295], [1.718, 7.521, 18.979], [5.263, 8.552, 22.645], [5.263, 7.176, 21.175], [9.863, 0.212, 14.767], [2.902, 1.598, 16.4], [3.512, 9.84, 22.27], [1.247, 4.854, 18.906], [0.013, 9.842, 22.268], [6.533, 4.778, 17.795], [3.511, 0.806, 20.879], [8.762, 5.739, 22.696], [5.257, 5.738, 22.699], [7.016, 8.584, 20.694], [10.449, 9.482, 13.149], [0.011, 6.058, 20.877], [1.232, 0.546, 15.592], [5.257, 7.189, 19.095], [1.76, 5.738, 22.692], [3.511, 6.059, 20.876], [1.758, 3.299, 22.631], [7.011, 6.059, 20.883], [0.309, 10.008, 17.103], [3.505, 3.328, 20.681], [0.009, 4.588, 22.261], [8.492, 9.621, 18.047], [0.011, 8.579, 20.69], [8.947, 4.4, 18.403], [0.081, 3.205, 18.238], [3.507, 4.588, 22.263], [5.26, 1.924, 21.17], [8.863, 1.968, 18.978], [6.744, 2.162, 14.034], [7.013, 9.842, 22.275], [5.302, 2.081, 18.966], [1.76, 1.923, 21.163], [6.924, 8.33, 18.439], [1.765, 8.55, 22.64], [8.76, 3.3, 22.635], [0.006, 3.33, 20.678], [1.722, 5.895, 17.327], [5.072, 5.7, 16.719], [10.374, 8.555, 18.422], [7.348, 10.183, 15.455], [7.009, 3.333, 20.684], [7.012, 0.809, 20.885], [8.763, 8.551, 22.648], [9.406, 7.796, 13.168], [6.87, 7.164, 16.861], [7.01, 4.589, 22.268], [7.158, 3.099, 18.561], [3.681, 8.417, 18.506], [8.798, 7.259, 19.062], [8.766, 0.492, 22.696], [6.522, 10.483, 13.674], [1.775, 2.162, 19.02], [2.748, 10.134, 18.336], [3.434, 7.213, 16.952], [10.476, 7.115, 17.062], [3.52, 8.582, 20.689], [8.365, 10.031, 12.461], [8.763, 7.178, 21.176], [1.661, 9.566, 14.339], [5.581, 10.065, 16.189], [10.088, 3.481, 15.232], [5.024, 6.401, 14.878], [4.027, 2.406, 14.631], [6.709, 2.686, 12.123], [3.612, 9.381, 13.964], [5.364, 9.532, 17.935], [3.092, 4.451, 19.254], [10.35, 2.002, 16.544], [1.866, 1.854, 13.797], [8.607, 5.766, 16.734], [10.032, 5.659, 19.205], [3.444, 4.707, 17.358]]}, "structure_after_r2SCAN": {"cell_angstrom": [10.5, 10.5, 28.0], "elements": "O O O O O Si O Si O O O O Si O Si O Si O Si O O O O Si O Si Si Si O Si O O O Si O Si Si O Si Si O O Si O O Si O Si O O O O O O O Si Si O O O O Si O O O O O O Si O O Si O Hf O O O O Hf Hf O O Hf O O Hf O O Hf O Hf O O O O O Hf O Hf O O O O O O O Hf O O O Hf Hf Hf O O Hf O Hf Hf O O O Hf Hf Hf O O O O O O Hf Hf Hf O O Hf O O O O O O Hf O Li Li O Eu Li Li O Li O O Eu Li O", "tags": "00010111010101100110000000010110111000000010110111001100010111111011110112222121121122112121222212112222122121122112121222111122211211121111121211111111111111", "positions_angstrom": [[1.98, 3.914, 8.061], [7.871, 2.614, 8.179], [5.545, 5.747, 6.683], [5.495, 8.314, 10.489], [4.013, 0.08, 6.103], [1.034, 1.775, 12.253], [3.261, 4.601, 10.492], [9.855, 4.294, 11.36], [9.98, 6.447, 5.301], [6.407, 0.69, 11.423], [4.756, 4.007, 8.451], [8.308, 3.991, 14.864], [0.583, 4.335, 8.791], [7.748, 9.42, 9.788], [1.834, 8.786, 10.181], [0.914, 9.46, 9.04], [7.845, 2.907, 6.564], [0.104, 3.128, 12.19], [3.031, 1.095, 9.899], [8.814, 4.104, 6.043], [8.344, 1.584, 5.728], [6.611, 7.559, 8.36], [1.002, 4.284, 5.647], [5.262, 9.753, 6.719], [1.362, 9.98, 6.527], [8.335, 0.04, 6.251], [10.143, 5.045, 6.142], [7.824, 0.058, 10.959], [5.351, 8.254, 6.095], [5.465, 7.056, 13.32], [0.228, 0.441, 11.975], [2.798, 0.661, 8.354], [9.238, 5.358, 12.35], [6.99, 8.012, 9.872], [4.339, 2.003, 9.92], [9.176, 7.733, 5.94], [5.084, 4.227, 6.881], [10.095, 8.07, 7.236], [2.203, 3.553, 6.473], [0.196, 9.522, 7.592], [6.27, 3.27, 6.313], [4.989, 9.603, 8.306], [7.022, 3.034, 14.951], [9.394, 0.018, 7.506], [8.756, 1.146, 10.209], [4.45, 3.62, 9.952], [2.123, 1.965, 6.168], [4.078, 4.898, 11.917], [6.997, 6.492, 13.202], [7.861, 7.035, 10.813], [6.756, 10.362, 6.59], [8.835, 9.25, 5.322], [1.183, 8.419, 11.535], [3.287, 10.013, 10.465], [10.26, 2.956, 8.963], [2.582, 0.539, 6.755], [6.294, 7.138, 6.813], [3.025, 7.925, 9.414], [7.734, 7.048, 6.132], [5.423, 8.672, 13.279], [8.502, 3.67, 10.613], [8.359, 6.718, 12.371], [7.281, 2.061, 16.305], [3.358, 4.189, 13.115], [2.014, 1.811, 10.894], [10.331, 5.324, 7.744], [5.411, 3.979, 11.251], [0.401, 4.969, 10.275], [8.807, 2.54, 9.475], [4.574, 6.416, 12.082], [3.7, 4.014, 6.065], [4.322, 8.909, 9.6], [5.608, 3.838, 15.156], [1.597, 6.872, 20.755], [5.095, 0.19, 22.283], [-0.153, 0.503, 20.457], [5.094, 2.997, 22.221], [0.37, 4.319, 16.187], [8.598, 1.622, 20.75], [8.727, 0.354, 16.421], [4.668, 0.504, 14.315], [1.595, 0.19, 22.278], [3.326, 1.102, 18.006], [1.573, 7.303, 18.617], [5.099, 8.25, 22.229], [5.098, 6.874, 20.76], [9.846, -0.052, 14.707], [2.756, 1.644, 16.246], [3.348, 9.538, 21.854], [1.21, 4.604, 18.548], [-0.151, 9.54, 21.853], [6.368, 4.582, 17.484], [3.347, 0.504, 20.463], [8.598, 5.437, 22.28], [5.092, 5.436, 22.283], [6.851, 8.282, 20.278], [10.421, 9.36, 13.106], [-0.153, 5.756, 20.461], [1.226, 0.29, 15.627], [5.058, 6.926, 18.664], [1.596, 5.436, 22.276], [3.347, 5.757, 20.46], [1.593, 2.997, 22.216], [6.846, 5.758, 20.468], [0.094, 9.872, 17.043], [3.34, 3.026, 20.266], [-0.156, 4.286, 21.845], [8.308, 9.347, 17.747], [-0.153, 8.277, 20.275], [8.833, 4.133, 18.033], [0.002, 2.992, 17.898], [3.343, 4.286, 21.847], [5.096, 1.622, 20.754], [8.697, 1.653, 18.532], [6.857, 2.071, 13.66], [6.848, 9.54, 21.859], [5.166, 1.833, 18.568], [1.596, 1.622, 20.747], [6.743, 8.124, 18.085], [1.6, 8.248, 22.224], [8.596, 2.998, 22.219], [-0.158, 3.028, 20.262], [1.632, 5.649, 16.945], [4.985, 5.608, 16.388], [10.176, 8.278, 18.096], [7.236, 10.142, 15.256], [6.845, 3.031, 20.268], [6.847, 0.507, 20.469], [8.599, 8.249, 22.232], [9.34, 7.699, 13.154], [6.714, 6.992, 16.497], [6.845, 4.287, 21.852], [7.036, 2.918, 18.174], [3.482, 8.205, 18.108], [8.619, 6.962, 18.664], [8.602, 0.191, 22.28], [6.433, 10.503, 13.483], [1.599, 1.771, 18.671], [2.61, 9.87, 17.405], [3.274, 6.992, 16.618], [10.403, 6.906, 16.684], [3.356, 8.28, 20.273], [8.327, 9.949, 12.373], [8.598, 6.876, 20.76], [1.66, 9.436, 14.261], [5.491, 10.182, 16.015], [10.142, 3.228, 14.838], [4.817, 6.424, 14.622], [3.776, 2.584, 14.525], [6.731, 2.676, 11.858], [3.584, 9.433, 13.816], [5.188, 9.373, 17.72], [3.083, 4.232, 18.834], [10.298, 1.802, 16.273], [1.712, 1.748, 13.726], [8.519, 5.621, 16.348], [9.928, 5.424, 18.777], [3.365, 4.474, 16.852]]}, "run_times": ["melt and quench of 2 cells with the learned potential PET-MAD, 64 runs (158 atoms): 2,385 to 8,023 s each on 4 vCPUs (AMD EPYC, Intel Xeon).", "r²SCAN relaxation in VASP, 128 runs (158 atoms): 841 to 3,343 s each on 16 vCPUs (AMD EPYC, Intel Xeon).", "HSE06 single point in VASP, 4 runs (158 atoms): 1,158 to 1,667 s each on 16 vCPUs (AMD EPYC, Intel Xeon)."]}